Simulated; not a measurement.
{"formula": "Ba2Mg3Ag2", "space_group": "C2/m", "property": "electric field gradients and quadrupole couplings", "method": {"name": "r²SCAN", "program": "dft", "known_error": "In our tests on 74 crystals, 83 quadrupole couplings of various elements lay typically 10% from the measured ones, and within 25% four times in five, though small ones can be far off."}, "notes": ["The gradients are for atoms at rest. Vzz is the tensor's principal value of largest size. A coupling is the size of eQVzz/h, for the isotope's tabulated quadrupole moment Q (Stone, IAEA, INDC(NDS)-0833, 2021). A site's number counts its element's sites in the structure's order."], "caution": "Some of these results are doubtful; see the notes after them.", "values": {"sites": {"Ba": {"Vzz_1e21_V_per_m2": 0.68, "asymmetry": 0.21, "isotope": "137Ba", "quadrupole_coupling_size_MHz": 3.89, "highest_NQR_line_MHz": 1.96}, "Mg1": {"Vzz_1e21_V_per_m2": -0.83, "asymmetry": 0.66, "Vzz_axis": "towards a neighbouring Ag", "isotope": "25Mg", "quadrupole_coupling_size_MHz": 4.01, "highest_NQR_line_MHz": 1.12}, "Mg2": {"Vzz_1e21_V_per_m2": 0.35, "asymmetry": 0.12, "Vzz_axis": "at 84° to its shortest bond (to Ag)", "isotope": "25Mg", "quadrupole_coupling_size_MHz": 1.69, "highest_NQR_line_MHz": 0.506}, "Ag": {"Vzz_1e21_V_per_m2": 6.4, "asymmetry": 0.72}}}, "structure": {"cell": {"a": 11.685, "b": 4.569, "c": 8.029, "beta": 95.5}, "sites": [["Ba", "4i", 0.3694, 0, 0.6566], ["Mg", "2a", 0, 0, 0], ["Mg", "4i", 0.3313, 0, 0.1245], ["Ag", "4i", 0.0805, 0, 0.6712]], "relaxed_in": "r²SCAN", "starting_structure": "a calculated one from the Alexandria database"}, "ground_state": {"method": "r²SCAN", "program": "dft", "energy_above_hull_meV_per_atom": 67, "magnetic_order": "none"}, "notes_on_the_results": {"notes": ["At Ba and Ag, a coarser mesh of k-points may change the gradient by up to a quarter, or by 0.04 × 10²¹ V/m² where it is small.", "The remaining notes are on the crystal's structure and ground state.", "Started from a learned potential's guess instead, DFT relaxes the crystal into another form, with space group C2/m and 29.42 Å³ per atom, which is 6 meV per atom lower.", "Another structure of this formula, one from Alexandria in space group C2/m too but with its atoms arranged differently, lies 48 meV per atom below the crystal."]}, "run_times": {"this_property": ["r²SCAN single point with electric field gradients, 2 runs (7 atoms): 15 s (960 k-points) and 19 s (1,920 k-points) on 16 vCPUs (AMD EPYC)."]}}